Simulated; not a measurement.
{"formula": "Ba3InS4Cl", "space_group": "I4/mcm", "property": "relaxed structure and ground state", "method": {"name": "BLYP", "program": "dft", "in_general": "The crystal is relaxed with density functional theory in a plane-wave PAW code, using BLYP, a GGA functional, with spin. DFT starts from a learned potential's guess (PET-MAD or PET-OMat) where that lies near the starting structure, and from the starting structure too where the guess goes far. A few collinear magnetic orders are tried wherever a moment survives, and the relaxation keeps the starting symmetry unless such an order lowers it. All this is at 0 K, for perfectly ordered crystals, without zero-point energy, spin–orbit coupling, a Hubbard U or long-range dispersion forces."}, "values": {"volume_Å3_per_atom": 30.74, "density_g_per_cm3": 4.14, "formation_energy_eV_per_atom": -1.86, "band_gap_eV": 2.78, "least_direct_gap_eV": 2.8, "magnetic_order": "none"}, "structure": {"cell": {"a": 8.644, "c": 14.812}, "sites": [["Ba", "4a", 0, 0, 0.25], ["Ba", "8h", 0.1575, 0.6575, 0], ["In", "4b", 0, 0.5, 0.25], ["S", "16l", 0.1561, 0.6561, 0.3585], ["Cl", "4c", 0, 0, 0]], "relaxed_in": "BLYP", "starting_structure": "a measured one from the Crystallography Open Database", "before_relaxation": {"space_group": "I4/mcm", "cell": {"a": 8.361, "c": 14.381}, "sites": [["Ba", "4a", 0, 0, 0.25], ["Ba", "8h", 0.1543, 0.6543, 0], ["In", "4b", 0, 0.5, 0.25], ["S", "16l", 0.1579, 0.6579, 0.3578], ["Cl", "4c", 0, 0, 0]]}}, "measured": ["Measured at an unlisted temperature: a = 8.361 Å and c = 14.381 Å (Pan et al., Journal of Solid State Chemistry, 2014; COD 1562238). The relaxed volume is 10.1% larger. In the measured cell, the relaxed fractional coordinates put every atom within 0.04 Å of its measured place."], "notes_on_the_results": {"notes": ["Relaxed Ba₃InS₄Cl: space group I4/mcm, 18 atoms in the primitive cell, 30.74 Å³ per atom, 4.14 g/cm³", "Neighbours: Ba1 has 8 S at 3.64 Å and 2 Cl at 3.70 Å. Ba2 has 6 S (2 at 3.10 and 4 at 3.43 Å) and 2 Cl at 3.26 Å. In has 4 S at 2.49 Å [InS₄ tetrahedron, angles 100 to 115°]. S has 1 In at 2.49 Å and 5 Ba (1 at 3.10, 2 at 3.43 and 2 at 3.64 Å). Cl has 6 Ba (4 at 3.26 and 2 at 3.70 Å). The shortest Ba–Ba distance is 3.85 Å.", "Formation energy: −1.860 eV per atom, from bcc Ba (space group Im-3m), tetragonal In (space group I4/mmm), orthorhombic S₈ (space group Fddd) and Cl₂ molecules.", "Magnetism: no moments survive from a start with parallel spins.", "Band gap (BLYP): 2.78 eV, indirect, from the zone-boundary point k = (0.5, 0.5, 0) to the zone-boundary point k = (0, 0, 1). The least direct gap is 2.80 eV, at the zone-boundary point k = (0, 0, 1). Here k is in the reciprocal axes of the conventional cell."]}, "run_times": {"this_calculation": ["BLYP single point, 2 runs (18 atoms): 12 s (16 k-points, spin-polarised) and 15 s (75 k-points) on 4 vCPUs (AMD EPYC).", "BLYP relaxation (18 atoms, 16 k-points, 5 steps): 13 s on 4 vCPUs (AMD EPYC).", "BLYP single point with band energies, 2 runs (18 atoms, 16 k-points): 22 s (bands at 24 k-points) and 33 s (bands at 37 k-points) on 4 vCPUs (AMD EPYC).", "Together these used 6.3 vCPU-minutes."]}}